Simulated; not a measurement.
{"formula": "V2NiPd9", "space_group": "P4/mmm", "property": "relaxed structure and formation energy", "method": {"name": "r²SCAN", "program": "dft", "known_error": "On magnetic metals in our tests, it missed measured formation enthalpies by 0.08 eV per atom and volumes by 2% on average. Its competing phases and elements may have used any of our builds. Put on one zero, their energies agreed within 0.13 meV per atom in nine of ten, but about one magnetic run in fifty ended in another state."}, "notes": ["A learned potential took the relaxation's first steps, and DFT finished it. No distortion of lower symmetry was looked for, except any that an order of spins or orbitals brings, so the crystal may be unstable against one.", "The hull is built from a list of measured and predicted phases of these elements, in the same method. Most of those were relaxed by a learned potential and then loosely by DFT, which in a few left the potential's cell as it was.", "In our tests the cohesive energies of 22 transition metals missed by 0.4 eV per atom on average, and a compound carries its elements' errors in proportion.", "The states at the Fermi level are averaged over about 0.1 eV.", "A label such as Pd1 counts that element's sites, in the structure's order.", "The formation energy is relative to bcc V, ferromagnetic fcc Ni and fcc Pd (ferromagnetic in r²SCAN, unlike the real metal; the moments lower that metal by about 10 meV per Pd atom).", "Our list of phases has no other structure of this formula, so none was compared.", "r²SCAN can give a metal moments that are too large, or that the real one lacks, and can choose the wrong order."], "structure": {"cell": {"a": 3.854, "c": 11.639}, "sites": [["V", "2g", 0, 0, 0.3266], ["Ni", "1a", 0, 0, 0], ["Pd", "1c", 0.5, 0.5, 0], ["Pd", "2e", 0, 0.5, 0.5], ["Pd", "2h", 0.5, 0.5, 0.3344], ["Pd", "4i", 0, 0.5, 0.168]], "relaxed_in": "r²SCAN", "before_relaxation": {"source": "a calculated one from the Alexandria database", "space_group": "P4/mmm", "cell": {"a": 3.893, "c": 11.62}, "sites": [["V", "2g", 0, 0, 0.3237], ["Ni", "1a", 0, 0, 0], ["Pd", "1c", 0.5, 0.5, 0], ["Pd", "2e", 0, 0.5, 0.5], ["Pd", "2h", 0.5, 0.5, 0.3353], ["Pd", "4i", 0, 0.5, 0.17]]}}, "values": {"formation_energy_eV_per_atom": -0.186, "energy_above_hull_meV_per_atom": 31, "cohesive_energy_eV_per_atom": 4.43, "band_gap_eV": 0.0, "states_at_fermi_level_per_eV_per_atom": 1.12, "unenhanced_sommerfeld_coefficient_mJ_per_K2_per_mol_of_atoms": 2.65, "density_g_per_cm3": 10.74, "volume_Å3_per_atom": 14.41, "magnetic_order": "antiferromagnetic", "kind_of_order_is_decided_in_this_method": true, "net_moment_μB_per_formula_unit": 0.0, "dimensions_of_bonding": 3, "is_polar": false, "nearest_neighbours_Å": {"V–Pd": 2.67, "Ni–Pd": 2.73, "Pd–Pd": 2.73}, "neighbours": {"V": "12 Pd (4 at 2.67, 4 at 2.73 and 4 at 2.79 Å) [cuboctahedron]", "Ni": "12 Pd (4 at 2.73 and 8 at 2.75 Å) [cuboctahedron]", "Pd1": "4 Ni at 2.73 Å and 8 Pd at 2.75 Å [cuboctahedron]", "Pd2": "8 Pd at 2.73 Å and 4 V at 2.79 Å [cuboctahedron]", "Pd3": "8 Pd at 2.73 Å and 4 V at 2.73 Å [cuboctahedron]", "Pd4": "2 V at 2.67 Å, 8 Pd (6 at 2.73 and 2 at 2.75 Å) and 2 Ni at 2.75 Å [cuboctahedron]"}, "shortest_distances_of_other_pairs_Å": {"V–Ni": 3.8, "V–V": 3.85, "Ni–Ni": 3.85}, "lowest_mixture_of_other_formulas": [{"formula": "VPd5", "space_group": "Cmmm", "share_of_atoms": 0.9, "formation_energy_eV_per_atom": -0.224, "structure_is_from": "Alexandria"}, {"formula": "VNi3", "space_group": "I4/mmm", "share_of_atoms": 0.067, "formation_energy_eV_per_atom": -0.223, "structure_is_from": "the Materials Project"}, {"formula": "Ni", "share_of_atoms": 0.033}], "energy_above_that_mixture_meV_per_atom": 31}, "run_times": {"relaxation_and_ground_state": ["The learned potential PET-OMat, first guess at the structure, which DFT may not use (12 atoms): 9 s on 4 vCPUs (AMD EPYC).", "r²SCAN single point, 5 runs (12 atoms): from 12 s (256 k-points, light settings) to 35 s (256 k-points, spin-polarised, light settings) on 4 vCPUs, summing to 2.0 min.", "r²SCAN single point, 12 runs (spin-polarised): from 16 s to 41 s (both of those: 24 atoms, 128 k-points, light settings) on 16 vCPUs, summing to 5.4 min.", "r²SCAN relaxation (12 atoms, 256 k-points, spin-polarised, 5 steps): 18 s on 16 vCPUs (AMD EPYC).", "r²SCAN single point with band energies (24 atoms, 243 k-points, bands at 65 k-points, spin-polarised): 53 s on 16 vCPUs (AMD EPYC).", "Together these used 1.9 vCPU-hours."]}}